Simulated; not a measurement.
{"formula": "V2MoAl", "space_group": "P4/mmm", "property": "magnetic ground state among collinear orders", "method": {"name": "r²SCAN", "program": "dft", "known_error": "On metals of V to Ni other than oxides and halides in our tests, it told rightly whether a magnet has a net moment or is an antiferromagnet in 82 of 96, made strong magnets' net moments 14% too large on average, and gave moments to 13 of 22 that have no magnetic order. Its competing phases and elements may have used any of our builds. Put on one zero, their energies agreed within 0.13 meV per atom in nine of ten, but about one magnetic run in fifty ended in another state."}, "notes": ["The moments are spins alone, and a site's is that within a sphere whose radius is about 0.4 of its atom's shortest bond.", "Plain r²SCAN's moments in the antiferromagnetic metals that we tested were about right where the measured ones are large, but 1 to 2 μB too high where those are about 2 μB or less. Plain r²SCAN also gives moments, small or large, to many metals that have no magnetic order."], "caution": "Some of these results are doubtful; see the notes after them.", "values": {"magnetic_order": "antiferromagnetic", "kind_of_order_is_decided_in_this_method": true, "net_moment_μB_per_formula_unit": 0.0, "site_moments_μB": {"V": [1.05, -1.05]}, "list_of_orders": [{"order": "the ground state's order (spins opposed in all of the V–V pairs at 2.76 Å, all at 3.03 Å and none at 3.15 Å)", "energy_meV_per_magnetic_atom": -18.8}, {"order": "spins opposed in all of the Mo–V pairs at 2.62 Å, none of the V–V pairs at 2.76 Å, all at 3.03 Å and none at 3.15 Å (0.7 μB on V and 0.3 μB on Mo)", "energy_meV_per_magnetic_atom": -6.3}, {"order": "parallel spins (0.4 μB on V and 0.2 μB on Mo)", "energy_meV_per_magnetic_atom": 0}]}, "structure": {"cell": {"a": 3.147, "c": 5.873}, "sites": [["V", "2g", 0, 0, 0.2401], ["Mo", "1c", 0.5, 0.5, 0], ["Al", "1d", 0.5, 0.5, 0.5]], "relaxed_in": "r²SCAN", "starting_structure": "a calculated one from the Alexandria database"}, "ground_state": {"method": "r²SCAN", "program": "dft", "energy_above_hull_meV_per_atom": 72}, "notes_on_the_results": {"notes": ["By their coarse meshes of k-points, the list's energies can be several meV off.", "Another structure of this formula, one from OQMD in space group Ama2, lies 27 meV per atom below the crystal.", "Spins are opposed in all of the V–V pairs at 2.82 Å and in all at 3.05 Å. The spins form alternating (001) layers, 2.8 to 3.1 Å apart.", "This is the lowest state found from 16 collinear starts. The list's distances and energies, per V, are from rougher runs with fewer k-points, on the structure relaxed from parallel spins. With the two compared states relaxed and with the full k-points, this state lies 22 meV per V below parallel spins. The list leaves out further states, from +0.8 up."]}}